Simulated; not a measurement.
{"formula": "NaAmNb4O12", "space_group": "I4/mmm", "property": "refractive index and optical absorption", "method": {"name": "r²SCAN by independent particles, moved to HSE06's gap, without excitons, local fields, phonons or spin–orbit coupling", "program": "dft", "known_error": "In our test on PbTe, whose gap spin–orbit coupling nearly closes, this method falsely made it a solar cell of 28% efficiency."}, "notes": ["Spin–orbit coupling, which is left out, splits a partly filled f shell, and may change the gap and this spectrum markedly.", "The onsets share the error of HSE06's gap. We have no test on such magnets, and in our tests on four magnetic dioxides of actinides HSE06 missed the measured gap by 0.3 eV on average.", "Coordinates of k are in the reciprocal axes of the conventional cell.", "The remaining notes are on the crystal's structure and ground state.", "Nearly all the compounds of Am from which the hull is built are copies of like elements' compounds, so a missing competing phase is likelier than usual.", "A partly filled 5f shell has several states in r²SCAN, and a calculation can end in one that is up to 0.1 eV per atom above the lowest, with another gap and another ranking of the magnetic orders. In our tests against measurement, r²SCAN bound trivalent americium too weakly, by about 0.8 eV for each Am atom, and tetravalent by 0.4. So it can make americium divalent where it really isn't.", "The ground state's moments on americium are the spins alone, without the orbital moments that spin–orbit coupling brings. In trivalent americium, the usual kind, the orbital moment cancels the spin, so americium may really have no moment.", "r²SCAN puts the filled 5f levels of americium too high and the empty ones too low, so the real gap may be much wider than r²SCAN's, as it was by 1.5 to 2 eV in our tests of three dioxides.", "The ground state's two gaps alone don't show whether spin–orbit coupling has inverted the bands.", "With spin–orbit coupling a gap in r²SCAN is usually too narrow, unless the bands are inverted, so it needn't be nearer the real one than the gap without.", "r²SCAN can choose the wrong magnetic order, or give one to a crystal that really has none."], "caution": "Some of these results are doubtful; see the notes after them.", "structure": {"cell": {"a": 5.545, "c": 15.774}, "sites": [["Na", "2a", 0, 0, 0], ["Am", "2b", 0, 0, 0.5], ["Nb", "8g", 0, 0.5, 0.1285], ["O", "4c", 0, 0.5, 0], ["O", "4d", 0, 0.5, 0.25], ["O", "16m", 0.243, 0.243, 0.3868]], "relaxed_in": "r²SCAN", "starting_structure": "a guess, made by putting other elements into another crystal's structure, with its cell estimated from like compounds, by learned potentials and a fit to DFT's volumes"}, "values": {"refractive_index_at_long_wavelengths": 2.18, "electronic_permittivity": 4.75, "refractive_index_at_589_nm": 2.27, "refractive_index_at_589_nm_by_polarisation": {"across c": 2.26, "along c": 2.27}, "birefringence_at_long_wavelengths": 0.021, "birefringence_at_589_nm": 0.006, "abbe_number": null, "onset_of_direct_absorption_at_1_per_μm_eV": 2.53, "onset_above_band_gap_eV": 0.3, "onset_of_direct_absorption_at_10_per_μm_eV": 4.91, "direct_absorption_at_589_nm_per_μm": 0, "efficiency_of_an_ideal_solar_cell_0.5_μm_thick_by_direct_absorption_percent": 9.6}, "ground_state": {"method": "r²SCAN", "program": "dft", "energy_above_hull_meV_per_atom": 58, "magnetic_order": "ferromagnetic", "kind_of_order_is_decided_in_this_method": false}, "notes_on_the_results": {"notes": ["Spin–orbit coupling takes much of r²SCAN's gap, so this spectrum, which lacks it, may be far from the real one.", "Every transition is moved up by 1.72 eV, which makes the least direct gap 2.25 eV, as in HSE06. The band gap in HSE06 is 2.23 eV, and without phonons nothing is absorbed between the two. The calculated cell is nearly 4 copies of a smaller one, whose bands it folds together, so the least direct gap here may be an indirect gap of that smaller cell.", "The transition across r²SCAN's least direct gap, at a point near k = (0.49, 0, 0) in this cell's folded zone, is forbidden or nearly so: its Kane energy 2|p|²/m is under 0.01 eV. No transition at that point up to 3.0 eV higher has a mean Kane energy of 1 eV.", "Some polarisation reaches 1 per μm at 2.53 eV, and at 2.70 eV all of them do, a spread of 0.17 eV. By axis, it is first reached at 2.53 eV across c and 2.70 eV along c.", "Up to 9 eV, the mean ε₂, smoothed by 0.1 eV, has peaks of 0.43 at 2.7 eV and 8.6 at 7.2 eV.", "The mean index rises by 0.1637 from 656 to 486 nm, for an Abbe number of 7.7, which doesn't count, since the crystal absorbs at or near those wavelengths.", "Sunlight (AM1.5G) offers 10.1 mA/cm² above the band gap of 2.23 eV, of which a film 500 nm thick on a mirror, with no reflection at its front, absorbs 5.4. With only the radiative loss of a perfect absorber with that gap, a film's efficiency would be 9.6%. That is as uncertain as the absorption near the edge.", "The shift exceeds the gap that it corrects, so the strength of the absorption near the edge is uncertain. Where that absorption is strong, the index is uncertain too, even at long wavelengths. In a magnet one shift for all transitions is crude, and those within an ion's own shell, which colour many such crystals, are missing. With Am, spin–orbit coupling could lower the edge by anything from almost nothing to about 1.2 eV, and no value from this spectrum is corrected for that. If p, d or f levels of Am form a band edge, spin–orbit coupling mixes them, which can brighten a weak or forbidden transition, though not one that parity forbids, and can shrink the spread between polarisations. r²SCAN misplaces the f levels of Am, so the transitions from or to them are unreliable.", "The remaining notes are on the crystal's structure and ground state.", "The magnetic order is undecided, since the lowest states are too close to rank with confidence.", "The gap depends on the order: in r²SCAN and on the same k-points, another state, with opposed spins and no net moment, has a gap that is 0.07 eV wider."]}, "run_times": {"this_property": ["HSE06 single point with band energies, 2 runs (18 atoms, 32 k-points, bands at 2 k-points, spin-polarised): 1.8 min each on 16 vCPUs (Intel Xeon).", "PBEsol+U single point, 2 runs (18 atoms, 9 k-points, spin-polarised): 12 to 15 s each on 4 vCPUs (Intel Xeon).", "PBEsol+U search for the lowest filling of the orbitals (18 atoms, 9 k-points, spin-polarised, light settings): 42 s on 4 vCPUs (Intel Xeon).", "r²SCAN single point with independent-particle optics, 2 runs (18 atoms, 288 k-points, spin-polarised): 63 s (1 k-point for the optics, 56 empty bands) and 6.0 min (85 empty bands, k·p interpolation between the k-points) on 16 vCPUs (Intel Xeon).", "Together these used 2.9 vCPU-hours."]}}